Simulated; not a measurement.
{"molecule": "WO2F", "what": "How fluorodioxotungsten ionises, takes up an electron and breaks into ions, in the gas", "formula": "FO2W", "about": "Each species is calculated as one molecule in vacuum, in its lowest form found. Molecules are chosen to fill series, and some have never been made.", "series": ["The ions of MO2F, in the gas", "The ions of WO2X, in the gas", "The ions of WOₙF, in the gas", "The ions of WO2Fₙ, in the gas", "Ions by the loss of O from MO2F, in the gas", "Ions by the loss of O from WO2X, in the gas", "Ions by the loss of O from WO2Fₙ, in the gas", "Ions by the loss of F from MO2F, in the gas", "Ions by the loss of X from WO2X, in the gas", "Ions by the loss of F from WOₙF, in the gas"], "method": {"program": "PySCF 2.15.1, with density fitting. Our own code converges most of its orbitals, by direct minimisation, moves the atoms, and does some of its sums in a faster order.", "structures": "Relaxed in ωB97X-D3(BJ) and def2-TZVP (def2-SVP on C and H past 12 atoms), with core potentials beyond Kr, and with diffuse s and p functions for an anion. Differences of its forces gave the harmonic vibrations. Hirshfeld's charges and spins rest on spherical, spin-restricted Hartree–Fock atoms in their ground configurations, with fractional fillings.", "search": "A neutral's shapes, conformers and spins were searched with the learned potential OrbMol-v2, and then with DFT. Each ion was relaxed in its likely spins, first in def2-SVP, from the neutral's structure, from forms that the potential proposed and, with up to 8 atoms, from stretched and bent ones. It's the lowest form that any start reached, even if its bonds changed. Other isomers weren't searched for, and may lie lower.", "energies": "Differences of single points on those structures, with all electrons and scalar relativity (X2C), in x2c-TZVPPall with diffuse s, p and d functions (on H, x2c-TZVPall with a diffuse s). Each electronic state is the lowest found in ωB97X-D3(BJ), and the other methods start from it. Open shells are unrestricted, and so is a singlet where that was found to lower it. The main method is ωB97M-V, whose VV10 term is added after convergence, and B2GP-PLYP is a double hybrid. Each species has the spin that is lowest in ωB97M-V, unless all three other functionals put another lower. PBE0, and r²SCAN more so, tend to spread a hole or an extra electron too widely, which makes such ions too stable. An anion counts only if it holds its electron, in ωB97M-V and at its own structure, since the energy of one that doesn't depends on the basis.", "CCSD(T)": "On BHandHLYP's determinant of the same state, in x2c-QZVPPall with diffuse s to f functions (on H, x2c-TZVPPall with diffuse s and p). The empty orbitals are cut to the natural ones with fillings over about 10⁻⁴, and MP2 adds the rest. The valence is correlated, with the outer core of groups 1 to 12 and the filled d shell of groups 13 and 14. It isn't extrapolated to a complete basis.", "shared_terms": "Every method's value includes the same spin–orbit shift, from two-component X2C with Boettger's screening, in a split-valence basis, with 30% exact and 70% non-collinear Slater exchange, whose spin part is scaled where a transition metal's spin would otherwise change. In tests that scaling itself lowered a state by up to 0.14 eV (2% of an ionisation energy), and which states had it isn't recorded. The shift can also miss much of a degenerate level's lowering, which matters most in small radicals of heavy metals. Adiabatic values and thresholds are for 0 K, with the same unscaled zero-point energies. Vertical ones have none. An affinity is positive where the anion lies below the neutral.", "neutrals_whose_search_was_refined_in_PBE0-D3(BJ)_in_dft": ["WO2F", "WO2"]}, "checks_against_measurements": ["On 24 measured vertical ionisation energies of transition metals' compounds (d⁰ and d¹⁰ halides and oxides, metallocenes and two carbonyls), ωB97M-V is off by a mean of 0.22 eV (2.3%), which passes the limit of 5% that was set beforehand, as do its trends. It had no case like this one, so this counts as unchecked.", "On 23 measured adiabatic ionisation energies of transition metals' compounds (small oxides, carbonyls, Cp compounds and three monofluorides), ωB97M-V is off by a mean of 0.22 eV (2.9%), which passes the limit of 5% that was set beforehand, as do its trends. It had no case like this one, so this counts as unchecked.", "On 36 measured adiabatic electron affinities of transition metals' compounds (mostly oxides and carbonyls, with only two halides), ωB97M-V is off by a mean of 0.20 eV (9.8%), which passes the limit of 12% that was set beforehand, as do its trends. It had no case like this one, so this counts as unchecked.", "On 14 measured vertical detachment energies (two thirds of them of metal halides' closed-shell anions), ωB97M-V is off by a mean of 0.13 eV (2.7%), but that is too few to judge. It gave no value for 1 more. Its mean signed error is -2.0%, and its largest is 0.22 eV. Its differences between related molecules are 17% off, and 5 of the 5 that are clearly not zero have the right sign. The other methods' mean errors are PBE0-D3(BJ) 11.1% on 14, r²SCAN-D4 15.0% on 14, B2GP-PLYP-D3(BJ) 5.4% on 14, CCSD(T) 1.2% on 14.", "On 16 measured thresholds of dissociative ionisation (of halomethanes, three hydrides and three carbonyls), ωB97M-V is off by a mean of 0.25 eV (2.1%), which passes the limit of 3% that was set beforehand, as do its trends. It had no case like this one, so this counts as unchecked.", "Vertical affinities and the other thresholds have no check of their own."], "check_of_the_search": "120 of these molecules, of up to 25 atoms, were drawn at random and calculated again from other starts, with twice the search. Of 63 main-group ones, 59 kept their ionisation energies and adiabatic affinity within 0.05 eV (about 0.5% of an ionisation energy), and in 1 a value changed by over 0.2 eV or only one search found the ion. Of 57 with a transition metal, 54 kept their ionisation energies and adiabatic affinity within 0.05 eV (about 0.5% of an ionisation energy), and in none a value changed by over 0.2 eV or only one search found the ion.", "check_in_a_second_code": "Psi4 1.11 repeated ωB97M-V's single points for 56 small molecules drawn at random, from its own first guess and with no search for the electronic state. Of 99 adiabatic ionisation energies and affinities, 88 agree within 0.02 eV (about 0.2% of an ionisation energy, or 1% of an affinity), and 9 differ by over 0.1 eV. In 8 of those Psi4's total energies are the higher, as they would be if it stopped in a higher state. The median difference is 0.3 meV. ", "doubts": ["Some of these results are doubtful; see the notes after them."], "ionisation": {"vertical_ionisation_energy": {"eV": {"ωB97M-V": 10.41, "PBE0-D3(BJ)": 10.42, "r²SCAN-D4": 10.36, "B2GP-PLYP-D3(BJ)": 10.12, "CCSD(T)": 10.21}, "agreement": "They agree on its sign, and span 0.30 eV (3% of ωB97M-V's).", "of_which_eV": {"spin–orbit": 0.01}}, "adiabatic_ionisation_energy": {"eV": {"ωB97M-V": 9.87, "PBE0-D3(BJ)": 9.8, "r²SCAN-D4": 9.72, "B2GP-PLYP-D3(BJ)": 9.58, "CCSD(T)": 9.72}, "agreement": "They agree on its sign, and span 0.29 eV (3% of ωB97M-V's).", "of_which_eV": {"zero-point": 0.03, "spin–orbit": -0.03}}, "the_ion's_relaxation_from_the_neutral's_structure_in_ωB97M-V_eV": -0.52, "the_orbital_that_is_emptied_in_ωB97M-V": {"percent_on": {"W 5d": 54, "W 6s": 30, "O 2p": 10, "beyond the free atoms' filled and partly filled shells": 4}, "rms_radius_Å": 1.4, "without_that_electron_it_is_a": "singlet"}}, "attachment": {"vertical_electron_affinity": {"eV": {"ωB97M-V": 2.44, "PBE0-D3(BJ)": 2.29, "r²SCAN-D4": 2.17, "B2GP-PLYP-D3(BJ)": 2.3, "CCSD(T)": 2.37}, "agreement": "They agree on its sign, and span 0.27 eV (11% of ωB97M-V's).", "of_which_eV": {"spin–orbit": 0.03}}, "adiabatic_electron_affinity": {"eV": {"ωB97M-V": 2.6, "PBE0-D3(BJ)": 2.42, "r²SCAN-D4": 2.32, "B2GP-PLYP-D3(BJ)": 2.49, "CCSD(T)": 2.59}, "agreement": "They agree on its sign, and span 0.28 eV (11% of ωB97M-V's).", "of_which_eV": {"zero-point": 0.02, "spin–orbit": 0.01}}, "anion's_vertical_detachment_energy": {"eV": {"ωB97M-V": 2.73, "PBE0-D3(BJ)": 2.56, "r²SCAN-D4": 2.44, "B2GP-PLYP-D3(BJ)": 2.6, "CCSD(T)": 2.65}, "agreement": "They agree on its sign, and span 0.29 eV (11% of ωB97M-V's).", "of_which_eV": {"spin–orbit": 0.03}}, "the_ion's_relaxation_from_the_neutral's_structure_in_ωB97M-V_eV": -0.17, "the_extra_electron's_orbital_in_the_relaxed_anion_in_ωB97M-V": {"percent_on": {"W 5d": 56, "W 6s": 40}, "rms_radius_Å": 1.6, "without_that_electron_it_is_a": "doublet"}}, "breaking": {"a_threshold_is": "The least energy that an electron has to bring, for two parts at rest in their lowest forms. An ion can appear later than that, since no barrier or rate of breaking is calculated, and attachment happens only at the molecule's resonances, which aren't calculated either. A negative threshold means that the step gives out energy. To break a bond into neutrals or an ion pair, an electron usually has to excite the molecule first, which can take several eV more than the energy given. Only the breaks that are listed were calculated, and another, such as one within a ligand or the loss of H2 or HX, may need less.", "breaks": [{"parts": [{"species": "WOF", "name": "fluorooxotungsten", "spins": {"WOF": "quartet", "WOF⁺": "triplet", "WOF⁻": "triplet"}, "in_ωB97M-V_eV": {"adiabatic ionisation energy": 8.79, "adiabatic electron affinity": 1.93}}, {"species": "O", "name": "oxygen atom", "spins": {"O": "triplet", "O⁺": "quartet", "O⁻": "doublet"}, "in_ωB97M-V_eV": {"adiabatic ionisation energy": 13.79, "adiabatic electron affinity": 1.47}}], "thresholds": [{"bond dissociation energy at 0 K": "WO2F → WOF + O", "eV": {"ωB97M-V": 7.03, "PBE0-D3(BJ)": 6.96, "r²SCAN-D4": 7.36, "B2GP-PLYP-D3(BJ)": 7.32, "CCSD(T)": 7.13}, "agreement": "They agree on its sign, and span 0.40 eV (6% of ωB97M-V's).", "of_which_eV": {"zero-point": -0.1, "spin–orbit": 0.04}}, {"dissociative ionisation": "e⁻ + WO2F → WOF⁺ + O + 2 e⁻", "eV": {"ωB97M-V": 15.82, "PBE0-D3(BJ)": 15.79, "r²SCAN-D4": 16.1, "B2GP-PLYP-D3(BJ)": 16.0, "CCSD(T)": 15.94}, "agreement": "They agree on its sign, and span 0.31 eV (2% of ωB97M-V's).", "of_which_eV": {"zero-point": -0.08, "spin–orbit": -0.01}, "dissociation_energy_of_WO2F⁺_into_these_in_ωB97M-V_eV": 5.95}, {"dissociative ionisation": "e⁻ + WO2F → WOF + O⁺ + 2 e⁻", "eV": {"ωB97M-V": 20.82, "PBE0-D3(BJ)": 20.79, "r²SCAN-D4": 21.05, "B2GP-PLYP-D3(BJ)": 20.97, "CCSD(T)": 20.63}, "agreement": "They agree on its sign, and span 0.42 eV (2% of ωB97M-V's).", "of_which_eV": {"zero-point": -0.1, "spin–orbit": 0.04}, "dissociation_energy_of_WO2F⁺_into_these_in_ωB97M-V_eV": 10.95}, {"dissociative attachment": "e⁻ + WO2F → WOF⁻ + O", "eV": {"ωB97M-V": 5.11, "PBE0-D3(BJ)": 5.36, "r²SCAN-D4": 5.92, "B2GP-PLYP-D3(BJ)": 5.52, "CCSD(T)": 5.29}, "agreement": "They agree on its sign, and span 0.81 eV (16% of ωB97M-V's).", "of_which_eV": {"zero-point": -0.11, "spin–orbit": 0.02}, "dissociation_energy_of_WO2F⁻_into_these_in_ωB97M-V_eV": 7.71}, {"dissociative attachment": "e⁻ + WO2F → WOF + O⁻", "eV": {"ωB97M-V": 5.56, "PBE0-D3(BJ)": 5.6, "r²SCAN-D4": 5.87, "B2GP-PLYP-D3(BJ)": 5.95, "CCSD(T)": 5.74}, "agreement": "They agree on its sign, and span 0.39 eV (7% of ωB97M-V's).", "of_which_eV": {"zero-point": -0.1, "spin–orbit": 0.04}, "dissociation_energy_of_WO2F⁻_into_these_in_ωB97M-V_eV": 8.17}, {"ion pair": "e⁻ + WO2F → WOF⁺ + O⁻ + e⁻", "eV": {"ωB97M-V": 14.35, "PBE0-D3(BJ)": 14.42, "r²SCAN-D4": 14.61, "B2GP-PLYP-D3(BJ)": 14.63, "CCSD(T)": 14.54}, "agreement": "They agree on its sign, and span 0.28 eV (2% of ωB97M-V's).", "of_which_eV": {"zero-point": -0.08, "spin–orbit": -0.01}}]}, {"parts": [{"species": "WO2", "name": "tungsten dioxide", "spins": {"WO2": "singlet", "WO2⁺": "doublet", "WO2⁻": "doublet"}, "in_ωB97M-V_eV": {"adiabatic ionisation energy": 8.83, "adiabatic electron affinity": 2.18}}, {"species": "F", "name": "fluorine atom", "spins": {"F": "doublet", "F⁺": "triplet", "F⁻": "singlet"}, "in_ωB97M-V_eV": {"adiabatic ionisation energy": 17.43, "adiabatic electron affinity": 3.34}}], "thresholds": [{"bond dissociation energy at 0 K": "WO2F → WO2 + F", "eV": {"ωB97M-V": 6.25, "PBE0-D3(BJ)": 6.19, "r²SCAN-D4": 6.36, "B2GP-PLYP-D3(BJ)": 6.23, "CCSD(T)": 6.15}, "agreement": "They agree on its sign, and span 0.21 eV (3% of ωB97M-V's).", "of_which_eV": {"zero-point": -0.06, "spin–orbit": -0.01}}, {"dissociative ionisation": "e⁻ + WO2F → WO2⁺ + F + 2 e⁻", "eV": {"ωB97M-V": 15.07, "PBE0-D3(BJ)": 14.91, "r²SCAN-D4": 15.06, "B2GP-PLYP-D3(BJ)": 14.82, "CCSD(T)": 14.83}, "agreement": "They agree on its sign, and span 0.25 eV (2% of ωB97M-V's).", "of_which_eV": {"zero-point": -0.05, "spin–orbit": 0.0}, "dissociation_energy_of_WO2F⁺_into_these_in_ωB97M-V_eV": 5.2}, {"dissociative ionisation": "e⁻ + WO2F → WO2 + F⁺ + 2 e⁻", "eV": {"ωB97M-V": 23.68, "PBE0-D3(BJ)": 23.62, "r²SCAN-D4": 23.89, "B2GP-PLYP-D3(BJ)": 23.6, "CCSD(T)": 23.47}, "agreement": "They agree on its sign, and span 0.42 eV (2% of ωB97M-V's).", "of_which_eV": {"zero-point": -0.06, "spin–orbit": -0.01}, "dissociation_energy_of_WO2F⁺_into_these_in_ωB97M-V_eV": 13.81}, {"dissociative attachment": "e⁻ + WO2F → WO2⁻ + F", "eV": {"ωB97M-V": 4.07, "PBE0-D3(BJ)": 4.1, "r²SCAN-D4": 4.26, "B2GP-PLYP-D3(BJ)": 4.27, "CCSD(T)": 4.08}, "agreement": "They agree on its sign, and span 0.20 eV (5% of ωB97M-V's).", "of_which_eV": {"zero-point": -0.08, "spin–orbit": -0.22}, "dissociation_energy_of_WO2F⁻_into_these_in_ωB97M-V_eV": 6.67}, {"dissociative attachment": "e⁻ + WO2F → WO2 + F⁻", "eV": {"ωB97M-V": 2.91, "PBE0-D3(BJ)": 2.97, "r²SCAN-D4": 3.07, "B2GP-PLYP-D3(BJ)": 2.88, "CCSD(T)": 2.81}, "agreement": "They agree on its sign, and span 0.26 eV (9% of ωB97M-V's).", "of_which_eV": {"zero-point": -0.06, "spin–orbit": -0.01}, "dissociation_energy_of_WO2F⁻_into_these_in_ωB97M-V_eV": 5.51}, {"ion pair": "e⁻ + WO2F → WO2⁺ + F⁻ + e⁻", "eV": {"ωB97M-V": 11.74, "PBE0-D3(BJ)": 11.69, "r²SCAN-D4": 11.77, "B2GP-PLYP-D3(BJ)": 11.46, "CCSD(T)": 11.49}, "agreement": "They agree on its sign, and span 0.31 eV (3% of ωB97M-V's).", "of_which_eV": {"zero-point": -0.05, "spin–orbit": 0.0}}]}], "notes": ["In ωB97M-V the lowest dissociative ionisation here is e⁻ + WO2F → WO2⁺ + F + 2 e⁻, at 15.07 eV. It's the lowest in the other methods too.", "In ωB97M-V the lowest dissociative attachment here is e⁻ + WO2F → WO2 + F⁻, at 2.91 eV. It's the lowest in the other methods too."]}, "structures": [{"species": "WO2F", "spin": "doublet", "⟨S²⟩_in_ωB97M-V": 0.75, "in_ωB97X-D3(BJ)": {"parts": [{"part": "W", "count": 1, "Hirshfeld_charge_e": 0.88, "Hirshfeld_spin": 0.99}, {"part": "O", "count": 2, "distances_Å": {"W–O": 1.697}, "Hirshfeld_charge_e": -0.33, "Hirshfeld_spin": 0.0}, {"part": "F", "count": 1, "distances_Å": {"W–F": 1.873}, "Hirshfeld_charge_e": -0.21, "Hirshfeld_spin": 0.01}], "angles_degrees": {"F–W–O": [120], "O–W–O": [111]}, "zero_point_energy_eV": 0.214, "harmonic_wavenumbers_cm⁻¹": "114 210 337 689 1024 1081", "atoms_Å": "W 0.000 0.000 0.000; O 0.530 0.590 -1.501; O 1.310 -0.570 0.916; F -1.681 -0.811 0.154"}}, {"species": "WO2F⁺", "spin": "singlet", "spins_relaxed": ["singlet", "triplet"], "starts_relaxed": {"by the learned potential": 24, "by DFT": 9}, "in_ωB97X-D3(BJ)": {"parts": [{"part": "W", "count": 1, "Hirshfeld_charge_e": 1.42}, {"part": "O", "count": 2, "distances_Å": {"W–O": 1.663}, "Hirshfeld_charge_e": -0.17}, {"part": "F", "count": 1, "distances_Å": {"W–F": 1.813}, "Hirshfeld_charge_e": -0.09}], "angles_degrees": {"F–W–O": [107], "O–W–O": [104]}, "zero_point_energy_eV": 0.242, "harmonic_wavenumbers_cm⁻¹": "240 266 397 775 1088 1145", "atoms_Å": "W 0.000 0.000 0.000; O 0.449 0.262 -1.579; O 1.291 -0.814 0.660; F -1.400 -1.152 -0.029"}}, {"species": "WO2F⁻", "spin": "singlet", "spins_relaxed": ["singlet", "triplet"], "starts_relaxed": {"by the learned potential": 40, "by DFT": 10}, "in_ωB97X-D3(BJ)": {"parts": [{"part": "W", "count": 1, "Hirshfeld_charge_e": 0.24}, {"part": "O", "count": 2, "distances_Å": {"W–O": 1.729}, "Hirshfeld_charge_e": -0.47}, {"part": "F", "count": 1, "distances_Å": {"W–F": 1.91}, "Hirshfeld_charge_e": -0.29}], "angles_degrees": {"F–W–O": [123], "O–W–O": [114]}, "zero_point_energy_eV": 0.198, "harmonic_wavenumbers_cm⁻¹": "123 192 303 615 952 1016", "atoms_Å": "W 0.000 0.000 0.000; O 0.483 0.873 -1.412; O 1.289 -0.301 1.111; F -1.795 -0.578 0.305"}}], "notes_on_the_results": {"doubts": ["CCSD(T) is unsure, since its triples move it by 0.65 eV for e⁻ + WO2F → WOF + O⁺ + 2 e⁻ (and over 0.6 eV for 1 more threshold).", "The methods disagree on the spin of WOF⁻: the singlet is lower in r²SCAN-D4, by up to 0.08 eV. The relaxed WOF⁻ is taken as the triplet in every method.", "In ωB97M-V, WO2 is a mixture of spins (⟨S²⟩ is 0.44, against 0.00 for a pure singlet), and no energy is corrected for that.", "In the reference determinant of CCSD(T), WO2⁻ is a mixture of spins (⟨S²⟩ is 1.09, against 0.75 for a pure doublet), which makes CCSD(T) and B2GP-PLYP-D3(BJ) less sure."]}, "run_times": ["ωB97X-D3(BJ) relaxations of a neutral species, with its vibrations, and its single points in four functionals and with spin–orbit coupling, and its ions at that structure, its Hartree–Fock orbitals and its dipole in small fields, in PySCF, 5 runs (1 to 4 atoms): 14 to 643 s each on 4 vCPUs (AMD EPYC).", "CCSD(T) in a quadruple-zeta basis, in PySCF, 6 runs (4 atoms): 70 to 433 s each on 16 vCPUs (AMD EPYC, Intel Xeon).", "search over the ions' shapes, conformers and spins, with the learned potential OrbMol-v2, 3 runs (3 to 4 atoms): 17 to 33 s each on 4 vCPUs (AMD EPYC).", "ωB97X-D3(BJ) relaxations of a cation, with its vibrations, and its single points in four functionals and with spin–orbit coupling, in PySCF, 5 runs (1 to 4 atoms): 7 to 464 s each on 4 vCPUs (AMD EPYC).", "ωB97X-D3(BJ) relaxations of an anion, with its vibrations, and its single points in four functionals and with spin–orbit coupling, in PySCF, 5 runs (1 to 4 atoms): 10 to 783 s each on 4 vCPUs (AMD EPYC).", "search over shapes, conformers and spins, with the learned potential OrbMol-v2 (3 atoms): 14 s on 4 vCPUs (AMD EPYC).", "CCSD(T) in a quadruple-zeta basis, in PySCF, 9 runs (3 atoms): 124 to 585 s each on 8 vCPUs (AMD EPYC).", "CCSD(T) in a quadruple-zeta basis, in PySCF, 6 runs (1 atoms): 5 to 10 s each on 4 vCPUs (AMD EPYC)."]}